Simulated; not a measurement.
{"formula": "YMg2Au4In", "space_group": "R-3m", "property": "plasma frequency and Fermi velocity", "method": {"name": "r²SCAN", "program": "The DFT code and BoltzTraP2 26.3.1", "known_error": "In our tests on 28 metals, its plasma frequencies missed the measured ones by 13% in the median and were mostly too high, most of all in the magnets Fe and FeSn, at 1.7 and 2.6 times the measured."}, "notes": ["BoltzTraP2 interpolated the bands from 1008 irreducible k-points. The sums over the Fermi surface are at 300 K, without spin–orbit coupling. The plasma frequency is Drude's, unscreened. All electrons are taken to have one mean free path λ, which isn't calculated. Correlations that make electrons heavier are left out."], "structure": {"cell": {"a": 4.625, "c": 25.974}, "sites": [["Y", "3a", 0, 0, 0], ["Mg", "6c", 0, 0, 0.2442], ["Au", "6c", 0, 0, 0.1192], ["Au", "6c", 0, 0, 0.3885], ["In", "3b", 0, 0, 0.5]], "relaxed_in": "r²SCAN", "starting_structure": "a calculated one from the Alexandria database"}, "values": {"plasma_frequency_eV": 5.58, "rms_fermi_velocity_1e5_m_per_s": 8.23, "resistivity_times_mean_free_path_1e-16_ohm_m2": 13.5, "lowest_plasma_frequency_eV": 5.57, "highest_plasma_frequency_eV": 5.59, "resistivity_times_mean_free_path_along_best_axis_1e-16_ohm_m2": 13.4, "resistivity_times_mean_free_path_along_worst_axis_1e-16_ohm_m2": 13.7}, "ground_state": {"method": "r²SCAN", "program": "dft", "energy_above_hull_meV_per_atom": 85, "magnetic_order": "none"}, "notes_on_the_results": {"notes": ["The plasma frequency is 5.57 eV in the ab plane and 5.59 along c, with a root mean square of 5.58. On their own k-mesh, these sums have 0.35 states per eV and atom at the Fermi level.", "The resistivity times λ is 13.4 × 10⁻¹⁶ Ω m² in the ab plane and 13.7 along c, with a harmonic mean of 13.5."]}, "run_times": {"this_property": ["r²SCAN single point with band energies (8 atoms, 338 k-points, bands at 58 k-points): 14 s on 4 vCPUs (AMD EPYC).", "r²SCAN single point with band energies, 6 runs (8 atoms, 338 k-points): from 11 s (bands at 144 k-points) to 34 s (bands at 1,008 k-points) on 16 vCPUs, summing to 1.7 min.", "BoltzTraP2, band interpolation and Boltzmann transport, 4 runs (8 atoms, 6 bands): from 9 s (58 irreducible k-points) to 23 s (1,008 irreducible k-points) on 4 vCPUs (AMD EPYC), summing to 60 s.", "Together these used 32 vCPU-minutes."]}}